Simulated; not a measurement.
{"formula": "IOCl", "space_group": "P2_1/c", "property": "refractive index and optical absorption", "method": {"name": "r²SCAN+rVV10 by independent particles, moved to HSE06's gap, without excitons, local fields, phonons or spin–orbit coupling", "program": "dft", "known_error": "In our tests on 54 crystals with direct gaps over 1.2 eV, it missed the refractive index measured below the gap by 3% on average, while Abbe numbers were about a quarter too high, and absorption near the edge was often only half the measured."}, "notes": ["Local fields would lower the index and the absorption most for light polarised perpendicular to its chains. If p, d or f levels of I form a band edge, spin–orbit coupling mixes them, which can brighten a weak or forbidden transition, though not one that parity forbids, and can shrink the spread between polarisations.", "The onsets share the error of HSE06's gap. In our tests on 150 semiconductors to which it gave 1 to 4 eV, HSE06 missed the measured gap by 0.3 eV on average, and was up to about 1 eV too narrow in ionic ones.", "Coordinates of k are in the reciprocal axes of the conventional cell.", "The remaining notes are on the crystal's structure and ground state.", "The gap of a halide in r²SCAN+rVV10 is typically 25 to 35% too narrow, by our tests.", "With spin–orbit coupling a gap in r²SCAN+rVV10 is usually too narrow, so it needn't be nearer the real one than the gap without."], "caution": "Some of these results are doubtful; see the notes after them.", "structure": {"cell": {"a": 7.796, "b": 4.781, "c": 8.702, "beta": 116.99}, "sites": [["I", "4e", 0.1899, 0.0976, 0.3644], ["Cl", "4e", 0.3904, 0.7414, 0.5838], ["O", "4e", 0.0361, 0.1042, 0.6682]], "relaxed_in": "r²SCAN+rVV10", "starting_structure": "a calculated one from the Alexandria database"}, "values": {"refractive_index_at_long_wavelengths": 2.24, "electronic_permittivity": 5.01, "refractive_index_at_589_nm": 2.39, "refractive_index_at_589_nm_by_polarisation": {"at 19° from c": 1.96, "along b": 2.5, "at 46° from a": 2.65}, "birefringence_at_long_wavelengths": 0.569, "birefringence_at_589_nm": 0.689, "abbe_number": null, "onset_of_direct_absorption_at_1_per_μm_eV": 2.91, "onset_above_band_gap_eV": 0.37, "onset_of_direct_absorption_at_10_per_μm_eV": 3.28, "direct_absorption_at_589_nm_per_μm": 0, "efficiency_of_an_ideal_solar_cell_0.5_μm_thick_by_direct_absorption_percent": 5.2}, "ground_state": {"method": "r²SCAN+rVV10", "program": "dft", "energy_above_hull_meV_per_atom": 80, "magnetic_order": "none"}, "notes_on_the_results": {"notes": ["Every transition is moved up by 0.85 eV, which makes the least direct gap 2.69 eV, as in HSE06. The band gap in HSE06 is 2.54 eV, and without phonons nothing is absorbed between the two.", "The transition across r²SCAN+rVV10's least direct gap, at a point near k = (0.5, 0.21, 0), is forbidden or nearly so: its Kane energy 2|p|²/m is under 0.01 eV. The first transition at that point whose mean Kane energy is 1 eV or more lies 1.71 eV higher.", "Some polarisation reaches 1 per μm at 2.84 eV, and at 3.02 eV all of them do, a spread of 0.18 eV. The first polarisation lies at 7° from a and the last nearly perpendicular to the ab plane, 88° apart.", "Up to 10 eV, the mean ε₂, smoothed by 0.1 eV, has peaks of 4.3 at 3.9 eV, 8.8 at 5.3 eV, 4.9 at 6.8 eV and 1.9 at 8.7 eV.", "The mean index rises by 0.1477 from 656 to 486 nm, for an Abbe number of 9.4, which doesn't count, since the crystal absorbs at or near those wavelengths.", "Sunlight (AM1.5G) offers 5.7 mA/cm² above the band gap of 2.54 eV, of which a film 500 nm thick on a mirror, with no reflection at its front, absorbs 2.5 by direct transitions. With only the radiative loss of a perfect absorber with that gap, a film's efficiency would be 5.2%.", "Spin–orbit coupling, which is left out, narrows the least direct gap by 0.07 eV, and may move the onsets by as much."]}, "run_times": {"this_property": ["HSE06 single point with band energies (12 atoms, 45 k-points, bands at 9 k-points): 40 s on 16 vCPUs (Intel Xeon).", "r²SCAN+rVV10 single point with independent-particle optics (12 atoms, 60 k-points, 30-point k-mesh for the optics, 114 bands, k·p interpolation between the k-points): 64 s on 4 vCPUs (Intel Xeon).", "r²SCAN+rVV10 single point with independent-particle optics (12 atoms, 60 k-points, 1 k-point for the optics, 21 empty bands): 38 s on 4 vCPUs (Intel Xeon).", "Together these used 17 vCPU-minutes."]}}